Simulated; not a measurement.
{"formula": "K4Hf5O12", "space_group": "P-3m1", "property": "effective masses", "method": {"name": "r²SCAN without spin–orbit coupling or phonons, as the bare bands' conductivity masses, averaged over each edge's carriers at 300 K", "program": "The DFT code and BoltzTraP2 26.3.1", "known_error": "In our tests against HSE06 with spin–orbit coupling, r²SCAN's mean masses were 8% off for the electrons of 12 semiconductors and 13% off for the holes of nine, which were mostly too light."}, "notes": ["A carrier's mass is the harmonic mean over directions.", "The distance to the next band is the least at one k-point, among the states within 0.1 eV of the edge.", "A density-of-states mass gives the effective density of states at 300 K, and can lie under the conductivity mass where a band isn't parabolic.", "Values are capped at 50 mₑ. A heavier mass is only rough, and the interpolation's noise can make it far too light.", "The remaining notes are on the crystal's structure and ground state.", "The gap in r²SCAN is typically 20 to 30% too narrow, by our tests."], "structure": {"cell": {"a": 5.786, "c": 10.372}, "sites": [["K", "2c", 0, 0, 0.3221], ["K", "2d", "1/3", "2/3", 0.1126], ["Hf", "1a", 0, 0, 0], ["Hf", "2d", "1/3", "2/3", 0.4762], ["Hf", "2d", "1/3", "2/3", 0.7835], ["O", "6i", 0.1651, 0.8349, 0.8787], ["O", "6i", 0.4904, 0.5096, 0.6227]], "relaxed_in": "r²SCAN", "starting_structure": "a calculated one from the Materials Project"}, "values": {"electron_mass_mₑ": 1.3, "electron_masses_by_direction_mₑ": {"in the ab plane": 1.1, "along c": 1.7}, "electron_density_of_states_mass_mₑ": 1.1, "effective_density_of_conduction_states_at_300_K_per_cm3": 3e+19, "conduction_bottom_at": "Γ", "distance_to_the_next_conduction_band_eV": 0.87, "hole_mass_mₑ": 2.3, "hole_masses_by_direction_mₑ": {"in the ab plane": 1.5, "along c": "over 50"}, "hole_density_of_states_mass_mₑ": 2.9, "effective_density_of_valence_states_at_300_K_per_cm3": 1.2e+20, "valence_top_at": "Γ", "distance_to_the_next_valence_band_eV": 0.12}, "ground_state": {"method": "r²SCAN", "program": "dft", "energy_above_hull_meV_per_atom": 0, "magnetic_order": "none"}, "notes_on_the_results": {"notes": ["Holes, whose edge lies at Γ: 1.54 mₑ in the ab plane and 130 along c, with a harmonic mean of 2.30. Their density-of-states mass, with all bands and valleys, is 2.87 mₑ. At the edge's own wavevector, the next band lies 0.26 eV lower. Among the states within 0.1 eV of the edge, that vertical distance falls to about 0.12 eV."]}, "run_times": {"this_property": ["r²SCAN single point with band energies (21 atoms, 36 k-points, bands at 28 k-points): 22 s on 4 vCPUs (AMD EPYC).", "r²SCAN single point with band energies, 4 runs (21 atoms, 36 k-points): from 11 s (bands at 53 k-points) to 41 s (bands at 320 k-points) on 16 vCPUs (AMD EPYC), summing to 1.7 min.", "BoltzTraP2, band interpolation and Boltzmann transport (21 atoms, 5 bands, 202 irreducible k-points): 4 s on 4 vCPUs (Intel Xeon).", "Together these used 28 vCPU-minutes."]}}